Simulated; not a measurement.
{"formula": "CaCr2F12", "space_group": "P-1", "property": "lattice thermal conductivity", "of": {"temperature_K": 600}, "method": {"name": "the phonons' Boltzmann equation by relaxation times, with three-phonon and isotope scattering but none by spins, and wave-like tunnelling between branches, on forces from r²SCAN+U+rVV10", "program": "The DFT code and phono3py 4.13, with our own scripts for the force constants", "known_error": "In our tests near 300 K, some in PBEsol, crystals that were too anharmonic for this method or had imaginary modes came out at 0.3 to 4 times the measured value."}, "notes": ["The crystal is taken as perfectly ordered, and any mixing of its elements on one kind of site, as in a solid solution, would usually lower the conductivity, and greatly if their masses differ widely.", "The forces are those of the ferromagnetic state that was calculated, at 0 K. Heat that the spins carry is left out, and so is their scattering of phonons. That scattering would lower the lattice's part, above all where the spins are disordered. In our test at 300 K, MnF₂, MnO and MnTe, and NiO and Fe₂O₃ with a U, came out at 0.7 to 1.4 times their measured conductivities, but Cr₂O₃ at 3.4 times.", "An element's sites are numbered in the order in which the structure lists them.", "Wavevectors q are in the reciprocal axes of the conventional cell.", "The remaining notes are on the crystal's structure and ground state.", "In our tests on five chlorides and bromides, the gap in r²SCAN with a U was up to 1.5 eV too narrow. We have tested no fluoride, whose gap may be several eV too narrow.", "r²SCAN+U+rVV10 can choose the wrong magnetic order, or give one to a crystal that really has none."], "caution": "Some of these results are doubtful; see the notes after them.", "values": {"conductivity_W_per_m_K": null}, "structure": {"cell": {"a": 4.861, "b": 5.341, "c": 8.671, "alpha": 74.8, "beta": 90.55, "gamma": 64.96}, "sites": [["Ca", "1a", 0, 0, 0], ["Cr", "2i", 0.2441, 0.5215, 0.7241], ["F", "2i", 0.0161, 0.2752, 0.1542], ["F", "2i", -0.0031, 0.7358, 0.549], ["F", "2i", 0.0424, 0.2988, 0.7719], ["F", "2i", 0.4161, 0.7449, 0.7138], ["F", "2i", 0.4871, 0.2878, 0.6303], ["F", "2i", 0.5042, 0.718, 0.0821]], "relaxed_in": "r²SCAN+U+rVV10 (U = 1 eV on Cr)", "starting_structure": "a calculated one from the Materials Project"}, "ground_state": {"method": "r²SCAN+U+rVV10", "program": "dft", "energy_above_hull_meV_per_atom": 0, "magnetic_order": "ferromagnetic", "kind_of_order_is_decided_in_this_method": false}, "notes_on_the_results": {"notes": ["Those differ slightly, which adds to the error of any difference between the runs, and can by itself fail a check.", "The conductivity isn't settled, since the fitted force constants give imaginary phonons, among them one of 27i cm⁻¹ at q = (1/2, 1/2, 1/2) (in the Brillouin zone of P-1), with 61% of its kinetic energy on F (22% on F3 and 17% on F6), 26% on Ca and 14% on Cr, so the crystal may be unstable at 0 K in this method, though the error from the fit or the k-points can be as large in a soft mode.", "With the imaginary modes simply left out, phono3py gives 1.0 W/(m K) at 600 K, as a mean over directions, with principal values from 0.95 to 1.1. That is by relaxation times and tunnelling, and without four-phonon scattering. It may be far off, and counts as no value. In our test in DFT, five real crystals with modes of up to 110i cm⁻¹ came out at 0.3 to 1.9 times their measured conductivities.", "Its harmonic spectrum, by frozen waves, leaves it unsettled whether any mode is imaginary. The lowest came out at 14i cm⁻¹ at q = (1/2, 1/2, 1/2).", "The remaining notes are on the crystal's structure and ground state.", "The magnetic order is undecided, since the lowest states are too close to rank with confidence."]}, "run_times": {"this_property": ["Drawing of randomly displaced supercells: 3 s on 4 vCPUs (AMD EPYC).", "r²SCAN+U+rVV10 single point, 144 runs (spin-polarised): from 19 s (45 atoms, 2×2×2 k-mesh) to 4.3 min (75 atoms, 18 k-points) on 16 vCPUs, summing to 3.2 h.", "r²SCAN+U+rVV10 single point, 2 runs (8 k-points, spin-polarised): 6.9 min (75 atoms) and 15 min (60 atoms) on 16 vCPUs (AMD EPYC).", "PBEsol+U single point, 4 runs (15 atoms, spin-polarised): from 11 s (24 k-points, light settings) to 18 s (60 k-points) on 4 vCPUs (AMD EPYC), summing to 56 s.", "PBEsol+U single point (15 atoms, 192 k-points, spin-polarised): 20 s on 16 vCPUs (AMD EPYC).", "PBEsol+U search for the lowest filling of the orbitals, 2 runs (15 atoms, spin-polarised, light settings): 9 s (12 k-points) and 90 s (18 k-points) on 4 vCPUs (AMD EPYC).", "PBEsol+U relaxation, 3 runs (15 atoms, spin-polarised): from 18 s (90 k-points, 2 steps) to 73 s (108 k-points, 17 steps) on 16 vCPUs (AMD EPYC), summing to 1.9 min.", "PBEsol+U single point with band energies, 2 runs (15 atoms, 168 k-points, spin-polarised): 18 s (bands at 29 k-points) and 42 s (bands at 286 k-points) on 16 vCPUs (AMD EPYC).", "PBEsol+U DFPT permittivity and Born charges with their ground state (15 atoms, 108 k-points, further k-points of its own for the field's response, spin-polarised): 1.8 min on 16 vCPUs (AMD EPYC).", "phono3py, harmonic phonons, after a fit of force constants to given forces (15 atoms, 495 q-points): 6.0 min on 16 vCPUs (AMD EPYC).", "phono3py, phonon Boltzmann transport by relaxation times with three-phonon scattering, after a fit of force constants to given forces (15 atoms, 495 q-points): 7.1 min on 16 vCPUs (Intel Xeon).", "Together these used 63 vCPU-hours."]}}